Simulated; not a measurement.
{"formula": "Ca3Al3N5", "space_group": "P-1", "property": "electric field gradients and quadrupole couplings", "method": {"name": "r²SCAN", "program": "dft", "known_error": "In our tests on 74 crystals, 83 quadrupole couplings of various elements lay typically 10% from the measured ones, and within 25% four times in five, though small ones can be far off."}, "notes": ["The gradients are for atoms at rest. Vzz is the tensor's principal value of largest size. A coupling is the size of eQVzz/h, for the isotope's tabulated quadrupole moment Q (Stone, IAEA, INDC(NDS)-0833, 2021). A site's number counts its element's sites in the structure's order.", "The remaining notes are on the crystal's structure and ground state.", "The gap in r²SCAN is typically 20 to 30% too narrow, by our tests."], "caution": "Some of these results are doubtful; see the notes after them.", "structure": {"cell": {"a": 5.626, "b": 6.91, "c": 8.286, "alpha": 108.28, "beta": 104.55, "gamma": 95.87}, "sites": [["Ca", "2i", 0.163, 0.1416, 0.2009], ["Ca", "2i", 0.1664, 0.3619, 0.8833], ["Ca", "2i", 0.3107, 0.9234, 0.6066], ["Al", "2i", 0.2057, 0.4532, 0.571], ["Al", "2i", 0.3746, 0.6231, 0.2898], ["Al", "2i", 0.4062, 0.8143, 0.9693], ["N", "2i", 0.113, 0.563, 0.3859], ["N", "2i", 0.2472, 0.7237, 0.1097], ["N", "2i", 0.2628, 0.022, 0.8978], ["N", "2i", 0.3365, 0.2094, 0.517], ["N", "2i", 0.4646, 0.6037, 0.7852]], "relaxed_in": "r²SCAN", "starting_structure": "a calculated one from the Materials Project"}, "values": {"sites": {"Ca1": {"Vzz_1e21_V_per_m2": 5.66, "asymmetry": 0.48, "isotope": "43Ca", "quadrupole_coupling_size_MHz": 5.58, "highest_NQR_line_MHz": 1.17}, "Ca2": {"Vzz_1e21_V_per_m2": 3.73, "asymmetry": 0.58, "isotope": "43Ca", "quadrupole_coupling_size_MHz": 3.68, "highest_NQR_line_MHz": 0.76}, "Ca3": {"Vzz_1e21_V_per_m2": 6.07, "asymmetry": 0.08, "isotope": "43Ca", "quadrupole_coupling_size_MHz": 5.98, "highest_NQR_line_MHz": 1.28}, "Al1": {"Vzz_1e21_V_per_m2": -1.75, "asymmetry": 0.96, "Vzz_axis": "at 40° to its shortest bond (to N)", "isotope": "27Al", "quadrupole_coupling_size_MHz": 6.2, "highest_NQR_line_MHz": 1.65}, "Al2": {"Vzz_1e21_V_per_m2": -1.61, "asymmetry": 0.68, "Vzz_axis": "at 16° to its shortest bond (to N)", "isotope": "27Al", "quadrupole_coupling_size_MHz": 5.72, "highest_NQR_line_MHz": 1.59}, "Al3": {"Vzz_1e21_V_per_m2": 1.93, "asymmetry": 0.6, "Vzz_axis": "at 89° to its shortest bond (to N)", "isotope": "27Al", "quadrupole_coupling_size_MHz": 6.84, "highest_NQR_line_MHz": 1.93}, "N1": {"Vzz_1e21_V_per_m2": 0.52, "asymmetry": 0.83, "isotope": "14N", "quadrupole_coupling_size_MHz": 0.258, "highest_NQR_line_MHz": 0.247}, "N2": {"Vzz_1e21_V_per_m2": -1.22, "asymmetry": 0.66, "isotope": "14N", "quadrupole_coupling_size_MHz": 0.603, "highest_NQR_line_MHz": 0.552}, "N3": {"Vzz_1e21_V_per_m2": 0.6, "asymmetry": 0.33, "isotope": "14N", "quadrupole_coupling_size_MHz": 0.296, "highest_NQR_line_MHz": 0.247}, "N4": {"Vzz_1e21_V_per_m2": 1.67, "asymmetry": 0.57, "isotope": "14N", "quadrupole_coupling_size_MHz": 0.824, "highest_NQR_line_MHz": 0.735}, "N5": {"Vzz_1e21_V_per_m2": 1.07, "asymmetry": 0.96, "isotope": "14N", "quadrupole_coupling_size_MHz": 0.53, "highest_NQR_line_MHz": 0.525}}}, "ground_state": {"method": "r²SCAN", "program": "dft", "energy_above_hull_meV_per_atom": 0, "magnetic_order": "none"}, "notes_on_the_results": {"notes": ["By Löwdin's projections, Al1's p orbital along the axis of Vzz holds 0.48 electrons, and the two across it 0.51 each on average; Al2's p orbital along the axis of Vzz holds 0.49 electrons, and the two across it 0.51 each on average; Al3's p orbital along the axis of Vzz holds 0.49 electrons, and the two across it 0.52 each on average. These counts move charge from anions to cations, so they compare only between sites with like neighbours, and to about 0.03 electron. In our tests an imbalance of under 0.2 electron followed the gradient poorly.", "Where the asymmetry is near 1, Vzz's sign and axis say little."]}, "run_times": {"this_property": ["r²SCAN single point with electric field gradients (22 atoms, 175 k-points): 9 s on 16 vCPUs (AMD EPYC).", "r²SCAN single point (22 atoms, 175 k-points): 20 s on 16 vCPUs (AMD EPYC).", "Together these used 7.7 vCPU-minutes."]}}